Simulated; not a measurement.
{"formula": "HfNbMo2", "space_group": "P4/mmm", "property": "orbital make-up of the electronic states", "method": {"name": "r²SCAN, with Löwdin's projections of the states", "program": "our DFT code", "known_error": "In our tests on 61 crystals, our DFT code and VASP agreed within 0.05 eV on a centre and 1 point on a share nine times in ten, but another choice of orbitals often changes a share by 10 to 60% of itself, and typically moves a centre by 0.1 eV, or by 0.3 for an early metal's d and 0.7 for a metal's p."}, "notes": ["Our DFT code projects the states on free atoms' orbitals, made orthogonal by Löwdin's method, and our own script averages over energy, so counts and shares are approximate.", "A shell's centre is the mean energy of the middle 80% of its filled states, over all its element's atoms, and its marks are the means around their 10% and 90% points. Its count includes its share of the bonds, so a formally empty shell has one too.", "Energies are from the Fermi level, and states are counted down to −17 eV. A shell may have gaps between its marks, so its centre is a mean and needn't be a level. Weight in a distant band can pull a mark far out, and the centre too.", "Densities of states are of both spins, and are converged to about 5%, except beside narrow peaks and in dips. Those at the Fermi level are averaged over about 0.1 eV, so beside a steep edge they take in its tail.", "The rest of the states lies in shells that aren't named, such as most elements' outer s, or in no orbital, as between the atoms. Most metals' empty p shells aren't projected on, so their neighbours' counts and shares take in part of that weight.", "These states are calculated without spin–orbit coupling, which would split Hf 5d."], "values": {"filled_shells": {"Hf 5d": {"electrons_per_atom": 3.0, "centre_eV": -1.72, "lower_mark_eV": -3.5, "upper_mark_eV": -0.3}, "Nb 4d": {"electrons_per_atom": 4.2, "centre_eV": -2.0, "lower_mark_eV": -3.6, "upper_mark_eV": -0.4}, "Mo 4d": {"electrons_per_atom": 5.3, "centre_eV": -1.73, "lower_mark_eV": -3.5, "upper_mark_eV": -0.3}}, "states_at_the_fermi_level_per_eV_per_atom": 1.12, "mean_states_per_eV_per_atom_in_ranges_from_the_fermi_level": {"−1.5 to 0 eV": 1.38, "−0.3 to 0 eV": 1.42, "0 to 0.3 eV": 0.83, "0 to 1.5 eV": 0.54}, "shares_at_the_fermi_level_percent": {"Mo 4d": 55, "Hf 5d": 17, "Nb 4d": 14, "the rest": 13}, "states_at_the_fermi_level_per_eV_per_atom_of_its_element": {"Hf 5d": 0.78, "Nb 4d": 0.64, "Mo 4d": 1.24}}, "structure": {"cell": {"a": 3.244, "c": 6.612}, "sites": [["Hf", "1a", 0, 0, 0], ["Nb", "1b", 0, 0, 0.5], ["Mo", "2h", 0.5, 0.5, 0.2631]], "relaxed_in": "r²SCAN", "starting_structure": "a calculated one from the Alexandria database"}, "ground_state": {"method": "r²SCAN", "program": "our DFT code", "energy_above_hull_meV_per_atom": 94, "magnetic_order": "none"}, "notes_on_the_results": {"notes": ["Within 1.5 eV of the Fermi level the density of states, per eV and atom and averaged over about 0.1 eV, is highest (1.74) at −0.50 eV. It stays above half of that from −2.08 to +0.13 eV, which reaches beyond those 1.5 eV. Within 1.5 eV of the Fermi level it is lowest (0.24) at +1.25 eV."]}, "run_times": {"this_property": ["Our DFT code, r²SCAN single point with density of states (4 atoms, 726 k-points, 4,000-point k-mesh for the density of states): 36 s on 4 vCPUs (AMD EPYC)."]}}